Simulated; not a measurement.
{"formula": "Ti3CoZn2", "space_group": "P4/mmm", "property": "magnetocrystalline anisotropy and orbital moments", "method": {"name": "r²SCAN with spin–orbit coupling, in the projected form, by second variation, summed by tetrahedra", "program": "dft", "known_error": "On 20 ferromagnetic metals in our tests, given their measured structures and orders, it had the measured easy direction for 16 and the anisotropy constant within a factor of two for 10, but another order can reverse its sign. r²SCAN has no unique form for spins that can tilt. On 60 random magnets with small cells, in the DFT code but with smearing, older PAW data and coarser k-meshes, the spin–orbit part in its multicollinear form, which we trust less, differed from the projected form's by a median of 21%, and had the other sign for 6. In the projected form, second variation came within 10% of self-consistent runs for 56 of the 58 of those that had both."}, "notes": ["The anisotropy is for 0 K, and includes the dipolar energy. We haven't tested the orbital moments against measurements.", "An element's sites are numbered as they come in the structure.", "The remaining notes are on the crystal's structure and ground state.", "r²SCAN puts the magnetic metals Cr, Fe and Co too low in energy beside many of their compounds, so one that has been made can seem unstable, most of all where that element is among its competing phases.", "r²SCAN can give a metal moments that are too large, or that the real one lacks, and can choose the wrong order."], "caution": "Some of these results are doubtful; see the notes after them.", "structure": {"cell": {"a": 3.042, "c": 9.567}, "sites": [["Ti", "1a", 0, 0, 0], ["Ti", "2g", 0, 0, 0.3485], ["Co", "1d", 0.5, 0.5, 0.5], ["Zn", "2h", 0.5, 0.5, 0.1763]], "relaxed_in": "r²SCAN", "starting_structure": "a calculated one from the Alexandria database"}, "values": {"anisotropy_constant_MJ_per_m3": -0.11, "anisotropy_energy_meV_per_magnetic_atom": -0.059, "easy_plane_at_right_angles_to": "c", "direction_is_clear_of_the_k_point_error": true, "spin_magnetisation_T": 0.19, "orbital_moments_μB": {"spins along c": {"Ti1": -0.015, "Ti2": -0.001, "Co": 0.04}, "spins along a": {"Ti1": -0.011, "Ti2": -0.002, "Co": 0.044}}}, "ground_state": {"method": "r²SCAN", "program": "dft", "energy_above_hull_meV_per_atom": 30, "magnetic_order": "ferrimagnetic"}, "notes_on_the_results": {"notes": ["Spin–orbit coupling is added to the collinear state by second variation. In r²SCAN the spin moments within atomic spheres are Ti1 −0.72, Ti2 0.38, Co 1.49 μB. The magnetic atoms are taken to be those of Co.", "The spins lie in the plane at right angles to c. Along c they cost 0.059 meV per magnetic atom more, so K = −0.108 MJ/m³, to within about 0.005 from the k-points and how they are summed.", "In meV per magnetic atom, the energy along a less that along c is made of −0.003 from spin–orbit coupling in second variation with smearing, −0.005 from removing the smearing and −0.051 from the dipolar fields between the atoms (without a sample's shape). Half the change in each element's spin–orbit energy is Ti +0.014, Co +0.011, Zn −0.028. That splits what two elements cause together equally between them, and would add up to the first part if second order were exact. The shares leave out what removing the smearing adds, so they are at best a rough guide to which element causes the anisotropy.", "Orbital moments are means over a site's atoms, projected on orthogonalised (Löwdin) atomic orbitals, in second variation, and positive where parallel to the atom's spin.", "The anisotropy field 2|K|/M would be 1.41 T, but no field, magnetic hardness or energy product is given as a value where μ₀M is under 0.2 T.", "The elements' parts nearly cancel, so second variation may be far off a self-consistent result.", "The dipolar part is summed over the spin density of the run without spin–orbit coupling. It leaves out each atom's field on itself, taking an atom to be all the points that lie nearest to it. With touching spheres as the atoms, it would be −0.052 meV per magnetic atom, in place of −0.051.", "In its projected form, r²SCAN sees the spin density only along the direction that is being tested, so a tilt of the spins away from that direction has no exchange field.", "The finest k-mesh has 3,456 points. The directions' energies are summed on it by tetrahedra, which have no smearing but converge more slowly with the k-mesh. The density, the spin and orbital moments and the elements' shares have a Gaussian smearing of 0.1 eV. The PAW data and the cutoff, of 561 eV, are the defaults of the DFT code."]}, "run_times": {"this_property": ["r²SCAN single point (6 atoms, 432 k-points, spin-polarised): 13 s on 4 vCPUs (Intel Xeon).", "NumPy and SciPy, dipolar sum over the spin density: 2 s on 4 vCPUs (Intel Xeon).", "r²SCAN single point with force-theorem magnetic anisotropy, continued from the converged state (6 atoms, 432 k-points, 3,456-point k-mesh for the non-self-consistent bands, spin-polarised): 95 s on 4 vCPUs (Intel Xeon).", "Together these used 7.3 vCPU-minutes."]}}